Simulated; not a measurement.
{"fragment": "H", "formula": "H", "covered_by": "Si*, 16 in the cell, or 10.1 a nm²", "face": "MnP-type RhSi(011)", "about": "Part of a network of reactions for the thermal atomic layer deposition of RhSi on itself. The slab was cut from the crystal at rev-vdW-DF2's lattice (a = 5.570, b = 3.107, c = 6.393 Å), and is 7.0 Å thick, with its lowest 50% of atoms held and Si outermost. In rev-vdW-DF2 it had the lowest surface energy of 38 endings of 9 low-index faces that aren't polar, each in its smallest cell, at chemical potentials midway between those of the film's equilibria with its two neighbouring solids. In rev-vdW-DF2's tests of this slab with Cl, CO and an adatom, a finer k-mesh than the energies' moved an energy of adsorption by up to 0.02 eV (1.2%), and more held layers by 0.05 eV (3.8%), where the percentages are of those energies' mean size. The film is taken to be this form of the crystal, though it may grow in another, or be amorphous.", "method": "Plane-wave PAW DFT in our DFT code. rev-vdW-DF2 made the structures and vibrations, from starts that learned potentials proposed, and r²SCAN+rVV10, optB88-vdW and RPBE are single points on those structures. optB88-vdW is close kin to rev-vdW-DF2, so their agreement shows little. RPBE has no dispersion, so it binds large fragments too weakly, to the slab and to each other. A star marks what is adsorbed. Energies are electronic, with no zero-point energy unless they say so. PET-MAD ran with D3 dispersion. The slab is Rh48Si48, with its lowest 48 atoms held, in a cell of 1.58 nm² by 25 Å, with a dipole correction. Its k-mesh is 2×2 shifted for structures and 2×2 shifted for energies, which are extrapolated from a Gaussian smearing of 0.2 eV. Each energy had a search for lower electronic states. rev-vdW-DF2's also tested for a magnet, and the other methods have spin only where it found one. In a bond or a structure the slab's atoms are marked (s) and the layer's (l), and z is from the slab's highest atom under the layer alone. Atoms count as bonded within 1.22 times the sum of their covalent radii plus 0.1 Å, and hollows of different stacking aren't told apart. Wavenumbers are with the slab held still, so by the reduced mass the stretch of a bond to one of its atoms is too low, by up to about half where that atom is much the lighter. The layer is held still too, so the stretch of a heavy atom's bond to one of its light atoms can be several times too low. The layer serves as the surface. Its atoms stay near their places in the lowest arrangement found in which all touch the slab, and none of the slab's moves by over about 1.8 Å. Each energy is taken against that layer alone. Whatever the equation names is added to the whole layer. Whether such a layer would form, or last at a process's temperature, isn't tested here.", "the_layer_alone_in_rev-vdW-DF2": {"copies_by_their_bonds": {"Si to 2 Rh and 1 Si": 8, "Si to 1 Rh and 1 Si": 3, "Si to 2 Rh": 2, "Si to 2 Rh and 2 Si": 2, "Si to 3 Rh and 2 Si": 1}, "contacts_of_bonding_length_between_copies": {"Si–Si": 16}}, "known_errors": ["Against 9 binding energies of H, O and small molecules on Ru, Rh and Ir, derived from measurements, the mean absolute error was 0.33 eV (29% of the mean size) in rev-vdW-DF2, 0.49 (43%) in r²SCAN+rVV10, 0.33 (29%) in optB88-vdW and 0.29 (25%) in RPBE. In rev-vdW-DF2, all of them were too strong. RPBE's error is mostly that of NH₃ and two alkanes, which it binds too weakly or not at all. In rev-vdW-DF2, 7 differences between them of over 0.2 eV (0.61 on average) were 25% off, and 100% had the right sign. So rev-vdW-DF2 missed our pass mark (0.2 eV and 25%, with differences under 50% off and 85% right in sign). Trends between faces are barely tested. No measured case had a halogen, a precursor or a large ligand, or was on Mo or a compound.", "That check is of clean faces. Among spectators only two values were checked, water's binding among O on Ru and CO's barrier to burning among O on Rh (with 0.44 of a layer, against the measured 0.5), and the mean absolute error was 0.18 eV (20% of the mean size) in rev-vdW-DF2, 0.33 (37%) in r²SCAN+rVV10, 0.18 (21%) in optB88-vdW and 0.27 (30%) in RPBE. These are too few for a pass.", "A lower arrangement may exist. A fragment that is no step's reactant has seldom had such a start.", "Of 161 random states and tops on covered faces, a search twice as long from another seed found one lower by over 0.1 eV for 29 (18%), by 1.12 eV at most, and only a higher one for 25. It found one for 1 of the 2 that had none.", "In 14 random cases with no spin in the narrower cells, VASP's r²SCAN+rVV10 gave the saddles' heights over their two ends within 0.008 eV of this program's on average (1.0% of their mean size), and 0.04 eV at worst."], "search": "The learned potential PET-MAD relaxed 32 starts. Another learned potential relaxed the lowest again, with more starts. DFT relaxed 2 of the proposed structures.", "reaction": "0.5 H2(g) → H*", "its_energy_eV": {"covered": {"rev-vdW-DF2": -0.51, "r²SCAN+rVV10": -0.6, "optB88-vdW": -0.57, "RPBE": -0.37, "range": "0.23 eV, 45% of their mean size (0.09 eV without RPBE)", "signs": "agree"}, "clean": {"rev-vdW-DF2": -0.29, "r²SCAN+rVV10": -0.37, "optB88-vdW": -0.31, "RPBE": -0.22}}, "rise_from_the_clean_face_eV": {"rev-vdW-DF2": -0.22, "r²SCAN+rVV10": -0.22, "optB88-vdW": -0.25, "RPBE": -0.15, "range": "0.10 eV, 48% of their mean size (0.03 eV without RPBE)", "signs": "agree"}, "in_rev-vdW-DF2": {"bonded": "H to 1 Si", "bonded_on_the_clean_face": "H to 1 Si", "bonds_to_the_slab_Å": {"H1–Si(l)": [1.5]}, "bader_charge_e": -0.62, "work_function_eV": {"the_layer_alone": 4.69, "with_it": 4.66}, "wavenumbers_cm-1": "487 552 2083", "structure_Å": "H1 0.00 0.00 3.29; Si(l) 0.40 -0.24 1.87"}, "doubts": ["Some of these results are doubtful; see the notes after them."], "notes_on_the_results": {"doubts": ["H* moves distant atoms of the slab or the layer by up to 0.41 Å, so its energy may include a change of the face itself."]}, "run_times": ["a search for a fragment's layers with the learned potential PET-MAD (132 atoms): 6,828 s on 16 vCPUs (AMD EPYC).", "anneals by molecular dynamics, and relaxations with a learned potential, and not DFT (112 atoms): 118 s on one shared H100.", "relaxations with a learned potential, and not DFT, 2 runs (112 to 113 atoms): 1 to 3 s each on one shared H100.", "rev-vdW-DF2 relaxation of a slab in our DFT code, 7 runs (112 to 113 atoms): 107 to 365 s each on 16 vCPUs (AMD EPYC, Intel Xeon).", "rev-vdW-DF2 single point on a slab in our DFT code, with a search for lower electronic states, 4 runs (112 to 113 atoms): 72 to 574 s each on 16 vCPUs (AMD EPYC, Intel Xeon).", "a search for a fragment's poses with the learned potential PET-MAD (113 atoms): 174 s on 16 vCPUs (AMD EPYC).", "r²SCAN+rVV10 single point on a slab in our DFT code, with a search for lower electronic states, 2 runs (112 to 113 atoms): 164 to 310 s each on 16 vCPUs (AMD EPYC, Intel Xeon).", "optB88-vdW single point on a slab in our DFT code, with a search for lower electronic states, 2 runs (112 to 113 atoms): 37 to 51 s each on 16 vCPUs (AMD EPYC).", "RPBE single point on a slab in our DFT code, with a search for lower electronic states, 2 runs (112 to 113 atoms): 21 to 29 s each on 16 vCPUs (AMD EPYC).", "rev-vdW-DF2 force constants of an adsorbate by finite differences in our DFT code (113 atoms): 147 s on 16 vCPUs (AMD EPYC)."]}